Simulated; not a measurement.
{"material": "Rh(111) on GeO₂(100) (rutile structure)", "family": "metal films on oxides and halides", "design": {"metal": "Rh(111)", "substrate": "r-GeO2(100)"}, "interface": "Rh(111) on GeO₂(100) (rutile structure)", "metal_structure": "fcc", "model": "A clean film on a clean face, at 0 K. It is strained to a common cell with at least six of its atoms to a layer, and never to a smaller one or a multiple of that, even where the two lattices match, so it usually meets the face at many different sites. The work of adhesion is the work to part them, or twice the metal's surface energy if that is less. The contact angle follows from it by the Young–Dupré equation.", "method": "r²SCAN+rVV10 with PAW at 450 eV, in the DFT code. The learned potential PET-MAD searched for the face's reconstruction and the film's placing, and DFT relaxed the lowest that it found, with the ceramic's lower half held and the film's outer layers rigid. There is no dipole correction. Each material's crystal and surface energy, and an insulator's band edges, were calculated once beforehand, and aren't among this design's timed runs.", "check_against_measurements": {"summary": "The work of adhesion was compared with published wetting, mostly read at second hand (Harding 1970, Ogino 1973, Li 1992, Gladkikh 2015, and others). Nearly all is of liquid drops, whose works were divided by 0.78, the median ratio of the liquids' measured tensions to the calculated surface energies. On 46 pairs, changes were 0.73 J/m² off, against 0.84 for predicting none, but changes of substrate alone were no better than predicting none, and Fe, Co and Ni on silica came out about 1 J/m² too low. So the least change is supported only for a change of metal. A single contact angle, fitted to all pairs, does better, at 0.60. Pairs that reacted in the laboratory were left out, though some are allowed here, such as Ti on MgO. The angle was not scored, and the height and the barrier are unchecked. Three pairs that were found later, on Y₂O₃ and BaTiO₃, were missed by 0.4 to 0.6 J/m², and leave those figures nearly as they are. Only 16 of the listed crystals were compared, so the rest are unchecked, as are films of Sb, Bi and compounds.", "properties": {"work of adhesion": {"bar": "missed, with an error in a change of 0.73 J/m² where at most 0.45 was allowed, and 73% of signs right where 80% were needed", "least_change_taken_as_resolved": "0.8 J/m²"}}, "failed": {"a work of adhesion's change between two substrates": "an error in a change of 0.68 J/m², against a bar of 0.45 and 0.60 for predicting no change"}}, "warnings": ["A barrier below about 1 eV may be no barrier at all, since r²SCAN's Fermi level stops near its own conduction edge, which lies up to 0.8 eV below HSE06's."], "work_of_adhesion_J_per_m2": 1.1, "work_to_part_J_per_m2": 1.1, "work_to_part_before_sides_relax_J_per_m2": 2.18, "work_to_part_by_PET_MAD_J_per_m2": 0.55, "given_back_as_sides_relax_J_per_m2": {"film": 0.04, "ceramic": 1.04}, "contact_angle_degrees": 126, "metal_surface_energy_J_per_m2": 2.67, "ceramic_surface_energy_mean_of_both_faces_J_per_m2": 1.46, "first_layer_above_highest_ceramic_atom_angstrom": 1.93, "first_layer_to_nearest_ceramic_atom": {"Rh–O": {"least_angstrom": 2.12, "mean_angstrom": 2.51, "film_atoms": 10, "film_atoms_near_the_least": 5, "near_means_within_angstrom": 0.35}, "Rh–Ge": {"least_angstrom": 2.42, "mean_angstrom": 3.32, "film_atoms": 10, "film_atoms_near_the_least": 1, "near_means_within_angstrom": 0.35}}, "in_the_top_angstrom_of_a_cell_of_the_bare_face": "1 O and 1 Ge", "area_angstrom2": 63.1, "film_principal_strains": [0.0201, -0.0049], "angle_as_laid_between_film_shortest_in_plane_bond_and_face_shortest_repeat_degrees": 18.8, "k_mesh": [4, 3, 1], "electron_barrier_with_HSE06_edges_eV": 0.28, "ceramic_HSE06_gap_on_its_mesh_eV": 3.82, "barrier_range_over_the_middle_atoms_eV": 1.65, "barrier_definition": "The bulk's HSE06 conduction edge, lined up on the electrostatic potential at the slab's middle atoms, less the slab's r²SCAN+rVV10 Fermi level. The range is the span of those atoms' line-ups. That span is between single sites of a thin, relaxed slab, and isn't the mean's error. In 173 test designs the innermost atoms alone moved the mean by at most about 0.25 eV.", "bulk_HSE06_and_r2SCAN_edges_seconds_on_16_CPUs": 10, "structure_relaxed_by_PET_MAD": {"cell_angstrom": [[-4.398, -5.737, 0.0], [8.795, -2.869, 0.0], [0.0, 0.0, 28.179]], "elements": ["O", "O", "O", "O", "O", "Ge", "Ge", "Ge", "Ge", "Ge", "O", "O", "O", "O", "O", "O", "O", "O", "O", "O", "Ge", "Ge", "Ge", "Ge", "Ge", "O", "O", "O", "O", "O", "O", "O", "O", "O", "O", "Ge", "Ge", "Ge", "Ge", "Ge", "O", "O", "O", "O", "O", "O", "O", "O", "O", "O", "Ge", "Ge", "Ge", "Ge", "Ge", "O", "O", "O", "O", "O", "Rh", "Rh", "Rh", "Rh", "Rh", "Rh", "Rh", "Rh", "Rh", "Rh", "Rh", "Rh", "Rh", "Rh", "Rh", "Rh", "Rh", "Rh", "Rh", "Rh", "Rh", "Rh", "Rh", "Rh", "Rh", "Rh", "Rh", "Rh", "Rh", "Rh", "Rh", "Rh", "Rh", "Rh", "Rh", "Rh", "Rh", "Rh", "Rh", "Rh"], "positions_angstrom": [[1.59, -5.747, 5.5], [-2.808, -5.747, 5.5], [1.59, -2.878, 5.5], [5.988, -5.747, 5.5], [5.988, -2.878, 5.5], [2.109, -4.312, 6.474], [-2.289, -4.312, 6.474], [2.109, -1.443, 6.474], [6.506, -4.312, 6.474], [2.109, -7.181, 6.474], [3.184, -5.738, 7.255], [-1.214, -5.738, 7.255], [3.184, -2.869, 7.255], [-1.214, -2.869, 7.255], [7.581, -2.869, 7.255], [0.908, -4.304, 7.864], [5.305, -7.173, 7.864], [0.908, -1.436, 7.864], [5.305, -4.304, 7.864], [0.908, -7.173, 7.864], [4.385, -5.738, 8.679], [-0.013, -5.738, 8.679], [4.385, -2.87, 8.679], [-0.013, -2.87, 8.679], [8.782, -2.87, 8.679], [3.543, -4.303, 9.542], [-0.854, -4.303, 9.542], [3.543, -1.434, 9.542], [-0.854, -1.434, 9.542], [3.543, -7.172, 9.542], [1.294, -5.736, 10.07], [-3.082, -5.741, 10.094], [1.331, -2.898, 10.102], [5.716, -5.732, 10.1], [5.726, -2.845, 10.11], [2.262, -4.361, 10.912], [-2.216, -4.303, 10.9], [2.208, -1.456, 10.855], [6.57, -4.282, 10.902], [2.259, -7.113, 10.92], [3.096, -5.734, 11.753], [-1.272, -5.752, 11.709], [3.117, -2.853, 11.731], [-1.297, -2.87, 11.729], [7.538, -2.874, 11.734], [0.995, -4.298, 12.39], [5.442, -7.209, 12.432], [1.011, -1.456, 12.36], [5.43, -4.257, 12.438], [1.0, -7.165, 12.368], [4.926, -5.722, 13.764], [-0.042, -5.733, 13.034], [4.361, -2.852, 13.036], [-0.053, -2.906, 13.039], [8.782, -2.892, 13.034], [3.677, -4.068, 14.151], [-0.684, -4.335, 14.061], [3.804, -1.353, 14.108], [-0.628, -1.543, 14.068], [3.817, -7.444, 14.248], [2.799, -6.089, 16.235], [3.708, -3.577, 16.172], [0.179, -6.725, 16.167], [5.519, -5.528, 16.134], [1.94, -8.671, 16.216], [7.264, -7.52, 16.126], [8.134, -4.862, 16.167], [4.596, -8.043, 16.171], [9.868, -6.97, 16.209], [6.359, -10.133, 16.189], [1.646, -7.135, 18.33], [2.536, -4.559, 18.331], [-0.979, -7.745, 18.339], [4.324, -6.542, 18.371], [5.2, -3.987, 18.333], [6.078, -8.521, 18.254], [6.975, -5.967, 18.31], [3.445, -9.123, 18.362], [8.698, -8.018, 18.339], [9.582, -5.393, 18.327], [0.518, -8.185, 20.492], [1.398, -5.604, 20.492], [2.277, -3.022, 20.492], [3.156, -7.612, 20.492], [4.036, -5.03, 20.492], [4.916, -9.62, 20.492], [5.795, -7.038, 20.492], [6.675, -4.456, 20.492], [7.554, -9.046, 20.492], [8.434, -6.464, 20.492], [2.863, -6.082, 22.679], [3.743, -3.5, 22.679], [0.225, -6.656, 22.679], [5.502, -5.508, 22.679], [1.984, -8.664, 22.679], [7.261, -7.516, 22.679], [8.14, -4.934, 22.679], [4.622, -8.09, 22.679], [9.9, -6.942, 22.679], [6.382, -10.098, 22.679]]}, "structure_relaxed_by_DFT": {"cell_angstrom": [[-4.398, -5.737, 0.0], [8.795, -2.869, 0.0], [0.0, 0.0, 28.179]], "elements": ["O", "O", "O", "O", "O", "Ge", "Ge", "Ge", "Ge", "Ge", "O", "O", "O", "O", "O", "O", "O", "O", "O", "O", "Ge", "Ge", "Ge", "Ge", "Ge", "O", "O", "O", "O", "O", "O", "O", "O", "O", "O", "Ge", "Ge", "Ge", "Ge", "Ge", "O", "O", "O", "O", "O", "O", "O", "O", "O", "O", "Ge", "Ge", "Ge", "Ge", "Ge", "O", "O", "O", "O", "O", "Rh", "Rh", "Rh", "Rh", "Rh", "Rh", "Rh", "Rh", "Rh", "Rh", "Rh", "Rh", "Rh", "Rh", "Rh", "Rh", "Rh", "Rh", "Rh", "Rh", "Rh", "Rh", "Rh", "Rh", "Rh", "Rh", "Rh", "Rh", "Rh", "Rh", "Rh", "Rh", "Rh", "Rh", "Rh", "Rh", "Rh", "Rh", "Rh", "Rh"], "positions_angstrom": [[1.59, -5.747, 5.5], [-2.808, -5.747, 5.5], [1.59, -2.878, 5.5], [5.988, -5.747, 5.5], [5.988, -2.878, 5.5], [2.109, -4.312, 6.474], [-2.289, -4.312, 6.474], [2.109, -1.443, 6.474], [6.506, -4.312, 6.474], [2.109, -7.181, 6.474], [3.184, -5.738, 7.255], [-1.214, -5.738, 7.255], [3.184, -2.869, 7.255], [-1.214, -2.869, 7.255], [7.581, -2.869, 7.255], [0.908, -4.304, 7.864], [5.305, -7.173, 7.864], [0.908, -1.436, 7.864], [5.305, -4.304, 7.864], [0.908, -7.173, 7.864], [4.385, -5.738, 8.679], [-0.013, -5.738, 8.679], [4.385, -2.87, 8.679], [-0.013, -2.87, 8.679], [8.782, -2.87, 8.679], [3.543, -4.303, 9.542], [-0.854, -4.303, 9.542], [3.543, -1.434, 9.542], [-0.854, -1.434, 9.542], [3.543, -7.172, 9.542], [1.3, -5.737, 10.047], [-3.082, -5.742, 10.062], [1.329, -2.895, 10.07], [5.713, -5.733, 10.071], [5.726, -2.845, 10.078], [2.244, -4.357, 10.917], [-2.234, -4.305, 10.904], [2.189, -1.454, 10.856], [6.558, -4.283, 10.901], [2.248, -7.117, 10.922], [3.091, -5.733, 11.74], [-1.284, -5.756, 11.681], [3.102, -2.855, 11.697], [-1.309, -2.87, 11.7], [7.526, -2.868, 11.702], [0.97, -4.298, 12.357], [5.423, -7.214, 12.403], [0.991, -1.457, 12.334], [5.42, -4.25, 12.403], [0.979, -7.165, 12.343], [4.855, -5.698, 13.739], [-0.061, -5.736, 13.021], [4.34, -2.857, 13.014], [-0.074, -2.898, 13.027], [8.757, -2.879, 13.027], [3.62, -4.121, 14.055], [-0.749, -4.337, 13.998], [3.738, -1.378, 14.053], [-0.704, -1.514, 13.995], [3.741, -7.368, 14.171], [2.812, -6.086, 16.145], [3.722, -3.578, 16.1], [0.202, -6.718, 16.082], [5.539, -5.522, 16.051], [1.958, -8.67, 16.139], [7.28, -7.508, 16.064], [8.148, -4.873, 16.095], [4.62, -8.045, 16.081], [9.9, -6.95, 16.125], [6.382, -10.117, 16.104], [1.676, -7.135, 18.252], [2.564, -4.562, 18.259], [-0.954, -7.732, 18.254], [4.34, -6.542, 18.281], [5.227, -3.976, 18.255], [6.09, -8.537, 18.188], [6.993, -5.971, 18.236], [3.462, -9.123, 18.279], [8.72, -8.007, 18.248], [9.606, -5.396, 18.239], [0.544, -8.181, 20.394], [1.423, -5.599, 20.394], [2.303, -3.018, 20.394], [3.182, -7.607, 20.394], [4.062, -5.026, 20.394], [4.941, -9.615, 20.394], [5.821, -7.034, 20.394], [6.7, -4.452, 20.394], [7.58, -9.042, 20.394], [8.46, -6.46, 20.394], [2.889, -6.077, 22.581], [3.769, -3.496, 22.581], [0.251, -6.651, 22.581], [5.528, -5.504, 22.581], [2.01, -8.659, 22.581], [7.287, -7.512, 22.581], [8.166, -4.93, 22.581], [4.648, -8.085, 22.581], [9.925, -6.938, 22.581], [6.407, -10.094, 22.581]]}, "run_times": ["search of a film's placings with PET-MAD (100 atoms): 86 s on 16 vCPUs (AMD EPYC).", "r²SCAN+rVV10 relaxation of a slab, 5 runs (40 to 100 atoms): 47 to 291 s each on 16 vCPUs (AMD EPYC).", "r²SCAN+rVV10 levels of a slab (100 atoms): 51 s on 16 vCPUs (AMD EPYC)."]}